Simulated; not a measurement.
{"formula": "Cs3Na(O2)4", "space_group": "I-42m", "property": "Bader charges", "method": {"name": "r²SCAN, with Bader's analysis of the density", "program": "our DFT code", "known_error": "In our tests on over 100 crystals, our DFT code's and VASP's mean charges of an element differed by 0.01 e in the median, and by about 0.3 e at most, in perchlorates, where our DFT code's match a calculation with all the electrons."}, "notes": ["A Bader charge is not an oxidation state: in a salt it's usually smaller, and in an alloy it also counts how the atoms share the space.", "Our own script averages the atoms' charges, and gives any maximum of the density on a bond between two like atoms of a non-metal or metalloid to those atoms.", "The remaining notes are on the crystal's structure and ground state.", "Where the moments lie on non-metals, the gap in r²SCAN can be far narrower than a hybrid functional's.", "r²SCAN can choose the wrong magnetic order, or give one to a crystal that really has none."], "structure": {"cell": {"a": 7.87, "c": 8.294}, "sites": [["Cs", "2a", 0, 0, 0], ["Cs", "4d", 0, 0.5, 0.25], ["Na", "2b", 0, 0, 0.5], ["O", "8i", 0.1497, 0.1497, 0.308], ["O", "8i", 0.2302, 0.2302, 0.4271]], "relaxed_in": "r²SCAN", "starting_structure": "a calculated one from the Alexandria database"}, "values": {"mean_charges_e": {"Cs": 0.89, "Na": 0.9, "O": -0.45}, "mean_basin_volumes_Å3": {"Cs": 36.0, "Na": 8.9, "O": 17.4}}, "ground_state": {"method": "r²SCAN", "program": "our DFT code", "energy_above_hull_meV_per_atom": 44, "magnetic_order": "antiferromagnetic"}, "run_times": {"this_property": ["Our DFT code, r²SCAN single point with Bader charges (12 atoms, 192 k-points, spin-polarised): 48 s on 16 vCPUs (Intel Xeon)."]}}